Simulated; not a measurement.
{"formula": "Ni4RhPt5", "space_group": "P4/mmm", "property": "magnetocrystalline anisotropy and orbital moments", "method": {"name": "r²SCAN with spin–orbit coupling, in the projected form, by second variation, summed by tetrahedra", "program": "dft", "known_error": "On 20 ferromagnetic metals in our tests, given their measured structures and orders, it had the measured easy direction for 16 and the anisotropy constant within a factor of two for 10, but another order can reverse its sign. r²SCAN has no unique form for spins that can tilt. On 60 random magnets with small cells, in the DFT code but with smearing, older PAW data and coarser k-meshes, the spin–orbit part in its multicollinear form, which we trust less, differed from the projected form's by a median of 21%, and had the other sign for 6. In the projected form, second variation came within 10% of self-consistent runs for 56 of the 58 of those that had both."}, "notes": ["The anisotropy field is 2K/M, the magnetic hardness is √(K/μ₀M²), and the bound on the energy product is for a coercivity as large as that field.", "With so heavy an element, second variation can be a third off a self-consistent result.", "The anisotropy is for 0 K, and includes the dipolar energy. We haven't tested the orbital moments against measurements.", "An element's sites are numbered as they come in the structure.", "The remaining notes are on the crystal's structure and ground state.", "The magnetic orders were compared without spin–orbit coupling, which is strong on Rh, and can change which is lowest.", "r²SCAN can give a metal moments that are too large, or that the real one lacks, and can choose the wrong order."], "structure": {"cell": {"a": 2.714, "c": 18.238}, "sites": [["Ni", "2g", 0, 0, 0.2067], ["Ni", "2g", 0, 0, 0.4022], ["Rh", "1a", 0, 0, 0], ["Pt", "1d", 0.5, 0.5, 0.5], ["Pt", "2h", 0.5, 0.5, 0.109], ["Pt", "2h", 0.5, 0.5, 0.3046]], "relaxed_in": "r²SCAN", "starting_structure": "a calculated one from the Alexandria database"}, "values": {"anisotropy_constant_MJ_per_m3": 3.28, "anisotropy_energy_meV_per_magnetic_atom": 0.55, "easy_axis": "c", "direction_is_clear_of_the_k_point_error": true, "anisotropy_field_T": 14, "magnetic_hardness_parameter": 3.52, "bound_on_the_energy_product_kJ_per_m3": 66, "spin_magnetisation_T": 0.58, "orbital_moments_μB": {"spins along c": {"Ni1": 0.056, "Ni2": 0.053, "Rh": 0.06, "Pt1": 0.091, "Pt2": 0.088, "Pt3": 0.09}, "spins along a": {"Ni1": 0.02, "Ni2": 0.017, "Rh": 0.04, "Pt1": 0.115, "Pt2": 0.112, "Pt3": 0.114}}}, "ground_state": {"method": "r²SCAN", "program": "dft", "energy_above_hull_meV_per_atom": 7, "magnetic_order": "ferromagnetic"}, "notes_on_the_results": {"notes": ["Spin–orbit coupling is added to the collinear state by second variation. In r²SCAN the spin moments within atomic spheres are Ni1 1.01, Ni2 0.99, Rh 0.92, Pt1 0.41, Pt2 0.44, Pt3 0.40 μB. The magnetic atoms are taken to be those of Ni1, Ni2 and Rh.", "The easy axis is c. Spins at right angles to it, along a, cost 0.55 meV per magnetic atom more, so K = 3.28 MJ/m³, to within about 0.16 from the k-points and how they are summed.", "In meV per magnetic atom, the energy along a less that along c is made of +0.57 from spin–orbit coupling in second variation with smearing, −0.01 from removing the smearing and +0.00 from the dipolar fields between the atoms (without a sample's shape). Half the change in each element's spin–orbit energy is Ni +0.43, Rh −0.10, Pt +0.25. That splits what two elements cause together equally between them, and would add up to the first part if second order were exact.", "Orbital moments are means over a site's atoms, projected on orthogonalised (Löwdin) atomic orbitals, in second variation, and positive where parallel to the atom's spin.", "The dipolar part is summed over the spin density of the run without spin–orbit coupling. It leaves out each atom's field on itself, taking an atom to be all the points that lie nearest to it.", "In its projected form, r²SCAN sees the spin density only along the direction that is being tested, so a tilt of the spins away from that direction has no exchange field.", "The finest k-mesh has 8,748 points. The directions' energies are summed on it by tetrahedra, which have no smearing but converge more slowly with the k-mesh. The density, the spin and orbital moments and the elements' shares have a Gaussian smearing of 0.1 eV. The PAW data and the cutoff, of 627 eV, are the defaults of the DFT code."]}, "run_times": {"this_property": ["r²SCAN single point (10 atoms, 324 k-points, spin-polarised): 24 s on 8 vCPUs (Intel Xeon).", "NumPy and SciPy, dipolar sum over the spin density: 4 s on 8 vCPUs (Intel Xeon).", "r²SCAN single point with force-theorem magnetic anisotropy, continued from the converged state, 3 runs (10 atoms, 324 k-points, spin-polarised): from 66 s to 6.2 min (8,748-point k-mesh for the non-self-consistent bands) on 8 vCPUs (Intel Xeon), summing to 10 min.", "Together these used 87 vCPU-minutes."]}}